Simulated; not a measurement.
{"formula": "CaRh3O4", "space_group": "Pm-3n", "property": "band gap", "method": {"name": "HSE06, without phonons or spin–orbit coupling", "program": "dft", "known_error": "In our tests HSE06 left no gap in two magnets that are measured to have one of about 1 eV or more."}, "notes": ["The calculation keeps the crystal's symmetry, so it could miss a gap that needs orbitals or charges to order, or atoms to pair.", "Spin–orbit coupling, which is left out, can open a gap in a partly filled 4d or 5d shell.", "An atomic sphere holds only a third to three quarters of a 4d or 5d ion's spin.", "The remaining notes are on the crystal's structure and ground state.", "Without a U, r²SCAN can turn an insulating oxide or halide with moments into a metal.", "r²SCAN can give a metal moments that are too large, or that the real one lacks, and can choose the wrong order."], "caution": "Some of these results are doubtful; see the notes after them.", "values": {"band_gap_eV": 0.0, "sizes_of_the_largest_moments_within_atomic_spheres_μB": {"Rh": 0.47}}, "structure": {"cell": {"a": 5.685}, "sites": [["Ca", "2a", 0, 0, 0], ["Rh", "6c", 0.25, 0, 0.5], ["O", "8e", 0.25, 0.25, 0.25]], "relaxed_in": "r²SCAN", "starting_structure": "a calculated one from the Alexandria database"}, "ground_state": {"method": "r²SCAN", "program": "dft", "energy_above_hull_meV_per_atom": 39, "band_gap_eV": 0.0, "magnetic_order": "ferromagnetic", "kind_of_order_is_decided_in_this_method": false}, "notes_on_the_results": {"notes": ["Neither spin has a gap at the Fermi level in HSE06.", "HSE06's state is the lower of two that were found with the d or f orbitals filled differently, by 3 meV per atom.", "The remaining notes are on the crystal's structure and ground state.", "The magnetic order is undecided, since a rougher run with opposed spins, which are slight within the atomic spheres, ended near or below parallel spins and wasn't followed up."]}, "run_times": {"this_property": ["HSE06 single point with band energies, 2 runs (16 atoms, 5×5×5 k-mesh, bands at 7 k-points, spin-polarised): 77 s to 2.2 min each on 16 vCPUs (AMD EPYC).", "PBEsol+U single point, 2 runs (16 atoms, 3×3×3 k-mesh, spin-polarised): 6 to 11 s each on 4 vCPUs (AMD EPYC).", "PBEsol+U search for the lowest filling of the orbitals (16 atoms, 3×3×3 k-mesh, spin-polarised, light settings): 2.7 min on 4 vCPUs (AMD EPYC).", "Together these used 68 vCPU-minutes."]}}